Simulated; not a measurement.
{"formula": "CuIn2SeS3", "space_group": "P1", "property": "electric field gradients and quadrupole couplings", "method": {"name": "r²SCAN", "program": "dft", "known_error": "In our tests on 74 crystals, none a known magnet or with a U, 83 quadrupole couplings lay typically 10% from the measured ones, but small ones can be far off, and in four salts with nearly degenerate d orbitals Fe's Mössbauer splittings were mostly 1.6 to 3 times too large."}, "notes": ["The gradients are for atoms at rest. Vzz is the tensor's principal value of largest size. A coupling is the size of eQVzz/h, for the isotope's tabulated quadrupole moment Q (Stone, IAEA, INDC(NDS)-0833, 2021). A site's number counts its element's sites in the structure's order.", "Spin–orbit coupling is left out, which can move the gradients at and beside In. In our tests it moved some heavy elements' by next to nothing, and Bi's in Bi₂Se₃ by over half.", "The gradients are those of the magnetic state, whose order, uneven filling of the orbitals or slight distortion can give a site a gradient or an asymmetry that the structure's symmetry forbids. Where it makes a site's atoms differ, the largest is given. An NQR line leaves out the hyperfine field of that order, which would split it."], "caution": "Some of these results are doubtful; see the notes after them.", "values": {"sites": {"Cu": {"Vzz_1e21_V_per_m2": -6.14, "asymmetry": 0.8, "Vzz_axis": "at 55° to its shortest bond (to S)", "isotope": "63Cu", "quadrupole_coupling_size_MHz": 32.7, "highest_NQR_line_MHz": 18.0}, "In1": {"Vzz_1e21_V_per_m2": -1.3, "asymmetry": 0.75, "isotope": "115In", "quadrupole_coupling_size_MHz": 24.2, "highest_NQR_line_MHz": 3.85}, "In2": {"Vzz_1e21_V_per_m2": -1.87, "asymmetry": 0.64, "isotope": "115In", "quadrupole_coupling_size_MHz": 34.9, "highest_NQR_line_MHz": 5.61}, "Se": {"Vzz_1e21_V_per_m2": -13.4, "asymmetry": 0.29}, "S1": {"Vzz_1e21_V_per_m2": -7.26, "asymmetry": 0.54, "isotope": "33S", "quadrupole_coupling_size_MHz": 12.2, "highest_NQR_line_MHz": 6.38}, "S2": {"Vzz_1e21_V_per_m2": -9.24, "asymmetry": 0.25, "isotope": "33S", "quadrupole_coupling_size_MHz": 15.5, "highest_NQR_line_MHz": 7.83}, "S3": {"Vzz_1e21_V_per_m2": -8.1, "asymmetry": 0.41, "isotope": "33S", "quadrupole_coupling_size_MHz": 13.6, "highest_NQR_line_MHz": 6.99}}}, "structure": {"cell": {"a": 5.588, "b": 5.335, "c": 6.82, "alpha": 112.93, "beta": 113.13, "gamma": 89.88}, "sites": [["Cu", "1a", 0, 0, 0], ["In", "1a", 0.5069, 0.4831, 0.9938], ["In", "1a", 0.7524, 0.2291, 0.4928], ["Se", "1a", 0.1344, 0.654, 0.7268], ["S", "1a", 0.3534, 0.3514, 0.2422], ["S", "1a", 0.6292, 0.0709, 0.7427], ["S", "1a", 0.9039, 0.8533, 0.2407]], "relaxed_in": "r²SCAN", "starting_structure": "a calculated one from the Open Quantum Materials Database"}, "ground_state": {"method": "r²SCAN", "program": "dft", "energy_above_hull_meV_per_atom": 96, "magnetic_order": "ferromagnetic"}, "notes_on_the_results": {"notes": ["By Löwdin's projections, Cu's d orbitals hold 9.59 electrons, and dxy + dx²−y² − (dxz + dyz)/2 − dz² is −0.15, with z along the axis of Vzz. These counts move charge from anions to cations, so they compare only between sites with like neighbours, and to about 0.03 electron. A positive imbalance makes Vzz more positive, but uneven p orbitals, which aren't counted, often outweigh it.", "At In1, In2, Se, S1, S2 and S3, a coarser mesh of k-points may change the gradient by up to a quarter, or by 0.04 × 10²¹ V/m² where it is small.", "Where the asymmetry is near 1, Vzz's sign and axis say little.", "The remaining notes are on the crystal's structure and ground state.", "DFT often gives a metal weak moments that the real one lacks, so this one's may not be real."]}, "run_times": {"this_property": ["r²SCAN single point with electric field gradients, 2 runs (7 atoms, spin-polarised): 2.5 min (1,200 k-points) and 6.0 min (2,700 k-points) on 16 vCPUs (AMD EPYC).", "r²SCAN single point (7 atoms, 672 k-points, spin-polarised): 1.9 min on 16 vCPUs (AMD EPYC).", "Together these used 2.8 vCPU-hours."]}}